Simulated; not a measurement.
{"property": "how strain changes a hop's barrier", "host": "anatase TiO2", "formula": "TiO2", "defect": "W on a site of Ti paired with a vacancy of Ti", "symbol": "W_Ti–v_Ti", "method": "Plane-wave PAW DFT, in a supercell of 162 sites with one k-point away from Γ, Gaussian smearing of 0.01 eV and no symmetry, at 0 K and without vibrations, dispersion or spin–orbit coupling. The starts are the lowest form and the highest saddle of the lowest path for long-range travel that a search with elastic bands had found in r²SCAN, without strain and with an older build. That path keeps the vacancy within 5.2 Å of the guest. r²SCAN relaxed the atoms to 0.005 eV/Å without strain, and to 0.01 at each strain of the series. The saddle, to twice those forces, came from a minimum-mode search that tested its curvature and order once but not its ends, and was mostly followed by relaxations across that mode and our own Newton steps along it. HSE06 and PBEsol each moved the atoms again, without strain. Each method has its own lattice and elastic constants, and its cutoff's middle is 570 eV in r²SCAN, 510 eV in HSE06 and 510 eV in PBEsol. Each relaxed cell was searched for lower electronic states. A strained one starts from the unstrained structure and magnetic order, so another form may come lower under strain. Dipoles come from the stress less the perfect supercell's, averaged over the defect's own symmetry. Charged formation energies have Kumagai and Oba's correction, with r²SCAN's static permittivity and its slope in the strain. Their dipoles take the band edge's own slope, in place of the program's estimated offset. A barrier is a plain difference of energies.", "known_error": "This kind missed its check against measurements. The main methods missed five measured migration volumes, all small, by 93% of their mean size on average. Only one was in a host with a gap, germanium, where r²SCAN has the right sign but over twice the size. No saddle's anisotropy was checked. A migration volume can depend on the supercell's size, mostly in oxides and Ge. In r²SCAN a larger supercell changed 13 of 77 migration volumes by over 10% and 0.5 Å³, with a median of 19% among those. Ten of them were among the 32 in oxides, and two among the five in Ge.", "definitions": "Strain and stress are positive in tension. The conventional cell's a lies along x and its b in the plane of x and y, and tensors are listed as xx, yy, zz, yz, xz and xy. The elastic dipole is minus the formation energy's slope in the strain, with the atoms' chemical potentials fixed. The relaxation volume is that energy's slope in the pressure, where 1 Å³ is 6.24 meV/GPa. It's the crystal's change of volume at a fixed number of sites. An atom's listed neighbours are only its nearest, and may leave out bonds that are over about a tenth longer. So these volumes and the series leave out the new site that a vacancy's atom may take elsewhere, which its formation volume and enthalpy would include. A charged defect's values depend on where its electrons go, and have the Fermi level tied to the valence band's top unless they name the conduction band. Where a strain splits either edge, dipoles and slopes take its mean. The barrier is the saddle's energy over the lowest form's, which needn't lie beside it, and leaves out the defect's formation. The migration dipole is the saddle's less the mean over the lowest form's orientations, and a positive migration volume means that pressure raises the barrier. Under biaxial strain the crystal is a film on the named plane with a free face, and under uniaxial stress a bar along the named direction with free sides, both by linear elasticity. Slopes are for the printed orientation under each equivalent plane or direction. The series takes at each sign the one that lowers the energy most, as if the defect could turn, and does so for the form and the saddle separately, so it gives the easiest copy of this hop, which needn't be enough for long-range travel. The barrier's slopes hold only while a strain splits the lowest form's orientations by less than kT.", "notes": ["This host's static permittivity grows quickly under tension, and its inverse is extrapolated linearly, so charged states' values there are less sure.", "This charge needn't be the stable one at a given Fermi level.", "The series changes the barrier by more than the margin at which the search met another form. No such rival was strained, so at the larger strains this needn't be the barrier to travel.", "Without strain, one such path runs only along one line, or any equivalent one, and the search found none as low that spreads further."], "host_crystal": {"space_group": "I4_1/amd", "a_b_c_Å": {"r²SCAN": [3.777, 3.777, 9.581], "HSE06": [3.759, 3.759, 9.586], "PBEsol": [3.77, 3.77, 9.553]}, "volume_per_atom_Å3": {"r²SCAN": 11.39, "HSE06": 11.29, "PBEsol": 11.31}, "bulk_modulus_GPa": {"r²SCAN": 189, "HSE06": 201, "PBEsol": 181}, "elastic_constants_in_r²SCAN_GPa": {"C11": 363, "C12": 159, "C13": 152, "C33": 209, "C44": 51, "C66": 65}, "band_gap_eV": {"r²SCAN": 2.52, "HSE06": 3.71, "PBEsol": 2.1}, "gap_under_pressure_meV_per_GPa": {"r²SCAN": -3.4, "HSE06": -1.3, "PBEsol": -7.5}}, "lowest_form": {"charge": -2, "net_spin_μB": 0, "structure_in_r²SCAN": {"point_group_within_0.1_Å": "m", "in_words": "One W has 4 O at 1.76 to 1.91 Å and 2 O at 2.09 to 2.11 Å, and lies 0.19 Å from a site of Ti, which in the perfect crystal has 6 neighbours at a mean 1.95 Å. A site of Ti, which in the perfect crystal has 6 neighbours at a mean 1.95 Å, is empty, with 4 O at 2.00 to 2.03 Å and 2 O at 2.30 to 2.34 Å from its middle. The host's other largest moves are O by 0.36 Å and O by 0.32 Å.", "nearest_atoms_Å": ["W 0.88 0.00 -1.13", "O -0.88 0.00 -1.18", "O 1.07 0.00 0.66", "O 1.05 -1.84 -1.61", "O 1.05 1.83 -1.62", "O -0.87 -1.95 1.57", "O -0.87 1.96 1.58", "O -2.86 0.01 0.66", "O 2.95 0.01 -0.89", "O 1.09 0.00 -3.23", "O -0.89 0.01 3.47"]}, "Bader_charges_and_volumes_in_r²SCAN": "W +3.14 e and 8.9 Å³; the perfect host's O -1.19 e and 13.6 Å³; the perfect host's Ti +2.37 e and 6.9 Å³", "elastic_dipole_eV": {"r²SCAN": [12.9, 9.1, -1.9, 0.0, -1.2, 0.0], "HSE06": [15.3, 11.4, 0.0, 0.0, -1.1, 0.0], "PBEsol": [12.3, 8.9, -1.7, 0.0, -1.2, 0.0]}, "relaxation_volume_Å3": {"r²SCAN": 2.1, "HSE06": 4.1, "PBEsol": 1.7}, "relaxation_volume_with_the_Fermi_level_at_the_conduction_band_Å3": {"r²SCAN": 3.2, "HSE06": 4.6, "PBEsol": 4.1}}, "saddle": {"charge": -2, "net_spin_μB": 0, "structure_in_r²SCAN": {"point_group_within_0.1_Å": "m", "in_words": "One W has 6 O at 1.81 to 2.06 Å, and lies on a site of Ti, which in the perfect crystal has 6 neighbours at a mean 1.95 Å. One Ti lies between the sites, with 4 O at 1.84 to 1.87 Å and 1 O at 2.41 Å. A site of Ti, which in the perfect crystal has 6 neighbours at a mean 1.95 Å, is empty, with 2 O at 1.81 Å, 1 O at 1.99 Å, 2 O at 2.23 to 2.32 Å and 1 O at 2.49 Å from its middle. A site of Ti, which in the perfect crystal has 6 neighbours at a mean 1.95 Å, is empty, with 1 O at 1.68 Å, 4 O at 2.00 to 2.14 Å and 1 O at 2.60 Å from its middle. The host's other largest moves are O by 0.71 Å, O by 0.62 Å, O by 0.56 Å and O by 0.41 Å.", "nearest_atoms_Å": ["W -0.29 0.00 -2.02", "Ti 0.67 0.00 1.18", "O -0.53 0.01 -0.22", "O 1.40 -1.69 0.99", "O 1.42 1.69 0.99", "O -2.11 -0.01 -2.18", "O 1.42 0.01 2.89", "O -0.20 1.86 -2.42", "O 1.60 0.00 -1.80", "O -0.20 -1.87 -2.42", "O 3.64 0.02 -0.02", "O -4.01 -0.01 -0.08", "O -2.08 -1.96 0.86", "O -2.11 1.96 0.88", "O -0.14 0.00 -4.07", "O -1.38 0.01 2.44"]}, "Bader_charges_and_volumes_in_r²SCAN": "W +3.18 e and 8.6 Å³; Ti +2.30 e and 7.9 Å³", "elastic_dipole_eV": {"r²SCAN": [6.6, 2.3, 5.2, 0.0, 7.8, 0.0], "HSE06": [9.9, 6.1, 8.4, 0.0, 7.7, 0.0], "PBEsol": [5.7, 1.3, 3.9, 0.0, 7.5, 0.0]}, "relaxation_volume_Å3": {"r²SCAN": 4.2, "HSE06": 6.6, "PBEsol": 3.3}, "relaxation_volume_with_the_Fermi_level_at_the_conduction_band_Å3": {"r²SCAN": 5.3, "HSE06": 7.0, "PBEsol": 5.7}}, "hop": {"largest_moves_between_its_ends": "Ti by (-2.0, -0.7, 1.0) Å", "barrier_eV": {"r²SCAN": 2.73, "HSE06": 2.86, "PBEsol": 2.55}, "migration_dipole_eV": {"r²SCAN": [-4.4, -8.7, 7.1, 0.0, 7.8, 0.0], "HSE06": [-3.5, -7.3, 8.4, 0.0, 7.7, 0.0], "PBEsol": [-4.9, -9.3, 5.6, 0.0, 7.5, 0.0]}, "migration_volume_Å3": {"r²SCAN": 2.0, "HSE06": 2.5, "PBEsol": 1.6}, "slopes_of_the_barrier": {"meV_per_%_of_biaxial_strain": {"(0 0 1)": {"r²SCAN": 234, "HSE06": 225, "PBEsol": 227}}, "meV_per_%_of_strain_under_uniaxial_stress": {"[1 0 0]": {"r²SCAN": 69, "HSE06": 66, "PBEsol": 68}, "[0 1 0]": {"r²SCAN": 120, "HSE06": 112, "PBEsol": 120}}}, "classical_rates_with_an_assumed_prefactor_of_1e13_per_s": {"at_400_°C": {"log10_of_hops_per_s": {"r²SCAN": -7.5, "HSE06": -8.4, "PBEsol": -6.1}, "factor_at_1_GPa_of_pressure": {"r²SCAN": 0.8, "HSE06": 0.77, "PBEsol": 0.84}, "range_of_the_methods_in_decades": 2.3}}}, "agreement_of_the_methods": "Each of the defect's volumes and slopes has 3 methods. Of the 8 that aren't close to zero, they agree on every sign, and their range is a median 27% of the largest size.", "series_in_r²SCAN": {"hydrostatic_pressure": {"volume_change_%": [-1.5, 0.0, 1.5], "pressure_GPa": [2.9, 0.0, -2.78], "lowest_form": {"mean_distance_from_W_to_its_4_nearest_O_Å": [1.841, 1.843, 1.845], "mean_distance_from_an_empty_site_of_Ti_to_its_neighbours_Å": [2.094, 2.115, 2.139]}, "saddle": {"mean_distance_from_W_to_its_5_nearest_O_Å": [1.869, 1.873, 1.876], "mean_distance_from_an_empty_site_of_Ti_to_its_neighbours_less_any_that_has_left_its_site_Å": [2.07, 2.09, 2.111]}, "barrier_eV": [2.759, 2.734, 2.686]}, "biaxial_strain_on_(0 0 1)": {"strain_%": [-2.0, -1.0, 0.0, 1.0, 2.0], "stress_GPa": [-5.89, -2.97, 0.0, 3.04, 6.17], "volume_change_per_unit_strain": 0.54, "lowest_form": {"mean_distance_from_W_to_its_4_nearest_O_Å": [1.836, 1.84, 1.843, 1.846, 1.848], "mean_distance_from_an_empty_site_of_Ti_to_its_neighbours_Å": [2.112, 2.112, 2.115, 2.121, 2.127]}, "saddle": {"mean_distance_from_W_to_its_5_nearest_O_Å": [1.862, 1.867, 1.873, 1.879, 1.885], "mean_distance_from_an_empty_site_of_Ti_to_its_neighbours_less_any_that_has_left_its_site_Å": [2.069, 2.08, 2.09, 2.097, 2.101]}, "barrier_eV": [2.251, 2.495, 2.734, 2.954, 3.123]}, "uniaxial_stress_along_[1 0 0]_unless_another_is_named": {"strain_%": [-1.0, 0.0, 1.0], "stress_GPa": [-2.46, 0.0, 2.42], "volume_change_per_unit_strain": 0.22, "lowest_form": {"direction": ["[0 1 0]", null, "[1 0 0]"], "mean_distance_from_W_to_its_4_nearest_O_Å": [1.838, 1.843, 1.841], "mean_distance_from_an_empty_site_of_Ti_to_its_neighbours_Å": [2.114, 2.115, 2.118]}, "saddle": {"direction": ["[0 1 0]", null, "[1 0 0]"], "mean_distance_from_W_to_its_5_nearest_O_Å": [1.87, 1.873, 1.875], "mean_distance_from_an_empty_site_of_Ti_to_its_neighbours_less_any_that_has_left_its_site_Å": [2.085, 2.09, 2.091]}, "barrier_eV": [2.63, 2.734, 2.821]}}, "run_times": ["r²SCAN relaxation and search for lower states of the perfect supercell, in the DFT code (162 atoms): 199 s on 8 vCPUs (AMD EPYC).", "r²SCAN relaxation and search for lower states, in the DFT code (161 atoms): 452 s on 8 vCPUs (Intel Xeon).", "r²SCAN relaxations and searches for lower states under strain of the perfect supercell, in the DFT code, 4 runs (162 atoms): 384 to 749 s each on 8 vCPUs (AMD EPYC).", "r²SCAN relaxations and searches for lower states under strain, in the DFT code (161 atoms): 2,802 s on 8 vCPUs (Intel Xeon).", "r²SCAN saddle search and search for lower states, in the DFT code (161 atoms): 3,047 s on 8 vCPUs (Intel Xeon).", "r²SCAN saddle searches and searches for lower states under strain, in the DFT code (161 atoms): 3,327 s on 8 vCPUs (Intel Xeon).", "HSE06 relaxation and search for lower states of the perfect supercell, in the DFT code (162 atoms): 39 s on one H200.", "HSE06 relaxation and search for lower states, in the DFT code (161 atoms): 38 s on one H100.", "HSE06 saddle search and search for lower states, in the DFT code (161 atoms): 43 s on one H100.", "PBEsol relaxation and search for lower states of the perfect supercell, in the DFT code (162 atoms): 100 s on 8 vCPUs (AMD EPYC).", "PBEsol relaxation and search for lower states, in the DFT code (161 atoms): 147 s on 8 vCPUs (Intel Xeon).", "PBEsol saddle search and search for lower states, in the DFT code (161 atoms): 198 s on 8 vCPUs (Intel Xeon)."]}